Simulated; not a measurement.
{"formula": "SrSc2(SeO3)4", "space_group": "P-1", "property": "electronic permittivity and Born charges", "method": {"name": "HSE06 perturbation theory, with the ions held, on the structure from r²SCAN", "program": "dft", "known_error": "In our tests of HSE06 on 19 crystals without moments, the electronic permittivity was typically 2% from the measured one, and at worst 35% too low."}, "notes": ["The indices and the reflectance, at normal incidence, hold well below the gap and above the vibrations, and the polarisability is by Clausius and Mossotti's relation. A single permittivity is a mean over directions, and the single index and the reflectance follow from the mean electronic permittivity. The principal indices are listed lowest first, and the birefringence is their spread.", "Tensors have x along a and y in the plane of a and b, and a Born tensor is that of the atom at its site's listed position, with a row for each direction of the field. An element's sites are numbered in the structure's order.", "The structure's stability wasn't tested in HSE06.", "The remaining notes are on the crystal's structure and ground state.", "The gap in r²SCAN is typically 20 to 30% too narrow, by our tests."], "values": {"electronic_permittivity": 3.19, "refractive_index": 1.79, "principal_refractive_indices": [1.713, 1.801, 1.842], "birefringence": 0.129, "reflectance_below_the_gap": 0.08, "electronic_polarisability_Å3_per_formula_unit": 29.1, "electronic_permittivity_tensor": [[3.38, 0.06, 0.01], [0.06, 3.0, 0.12], [0.01, 0.12, 3.19]], "born_charges_e": [{"site": "Sr", "mean": 2.59, "tensor": [[2.49, 0.09, 0.18], [-0.06, 2.58, -0.29], [-0.06, 0.04, 2.72]]}, {"site": "Sc1", "mean": 4.28, "tensor": [[4.3, 0.03, -0.07], [0.31, 4.47, 0.94], [0.2, -0.97, 4.09]]}, {"site": "Sc2", "mean": 4.09, "tensor": [[4.64, -0.03, -1.14], [0.33, 3.57, 0.1], [0.49, 0.54, 4.06]]}, {"site": "Se1", "mean": 2.94, "tensor": [[3.15, 0.35, 0.28], [0.55, 2.09, -0.58], [-0.19, -0.22, 3.58]]}, {"site": "Se2", "mean": 2.78, "tensor": [[3.51, 0.11, 0.21], [-0.16, 2.53, 0.84], [0.03, 0.89, 2.3]]}, {"site": "O1", "mean": -1.98, "tensor": [[-0.95, -0.27, 0.17], [-0.1, -2.67, 0.74], [0.05, 1.54, -2.31]]}, {"site": "O2", "mean": -1.84, "tensor": [[-1.99, -0.16, -0.94], [0.1, -1.49, -0.14], [-0.77, -0.59, -2.06]]}, {"site": "O3", "mean": -1.88, "tensor": [[-2.68, 1.11, 0.02], [0.69, -1.39, -0.14], [0.39, -0.25, -1.56]]}, {"site": "O4", "mean": -1.81, "tensor": [[-2.49, -1.06, -0.45], [-0.79, -1.54, -0.3], [-0.74, -0.52, -1.41]]}, {"site": "O5", "mean": -1.91, "tensor": [[-2.99, 0.04, 1.17], [-0.53, -0.98, 0.22], [0.96, 0.02, -1.76]]}, {"site": "O6", "mean": -1.78, "tensor": [[-1.28, -0.17, 0.06], [-0.06, -1.85, -1.03], [-0.04, -0.69, -2.21]]}]}, "structure": {"cell": {"a": 5.323, "b": 7.026, "c": 7.769, "alpha": 85.86, "beta": 89.14, "gamma": 84.6}, "sites": [["Sr", "1a", 0, 0, 0], ["Sc", "1b", 0, 0, 0.5], ["Sc", "1e", 0.5, 0.5, 0], ["Se", "2i", 0.0111, 0.5472, 0.7337], ["Se", "2i", 0.478, 0.1924, 0.6921], ["O", "2i", 0.023, 0.7098, 0.5642], ["O", "2i", 0.1489, 0.6528, 0.8983], ["O", "2i", 0.2365, 0.9385, 0.2835], ["O", "2i", 0.2837, 0.0168, 0.6795], ["O", "2i", 0.3016, 0.4285, 0.2198], ["O", "2i", 0.4161, 0.2388, 0.9029]], "relaxed_in": "r²SCAN", "starting_structure": "a guess, made by putting other elements into another crystal's structure, and relaxing or resizing it with learned potentials"}, "ground_state": {"method": "r²SCAN", "program": "dft", "energy_above_hull_meV_per_atom": 2, "magnetic_order": "none"}, "run_times": {"this_property": ["HSE06 single point (19 atoms, 8 k-points): 13 s on 16 vCPUs (AMD EPYC).", "HSE06 DFPT permittivity and Born charges with their ground state (19 atoms, 8 k-points, further k-points of its own for the field's response): 59 s on 16 vCPUs (AMD EPYC).", "Together these used 19 vCPU-minutes."]}}